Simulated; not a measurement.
{"fragment": "Pt(PF3)2", "formula": "PtP2F6", "face": "PtSi(011)", "about": "Part of a network of reactions for the thermal atomic layer deposition of PtSi on itself. The slab was cut from the crystal at rev-vdW-DF2's lattice (a = 5.657, b = 3.626, c = 5.967 Å), and is 8.2 Å thick, with its lowest 50% of atoms held and Si outermost. In rev-vdW-DF2 it had the lowest surface energy of 37 endings of 9 low-index faces that aren't polar, each in its smallest cell, at chemical potentials midway between those of the film's equilibria with its two neighbouring solids. In rev-vdW-DF2's tests of this slab with Cl, CO and an adatom, a finer k-mesh than the energies' moved an energy of adsorption by up to 0.02 eV (1.4%), and more held layers by 0.11 eV (9.7%), where the percentages are of those energies' mean size.", "method": "Plane-wave PAW DFT. rev-vdW-DF2 made the structures and vibrations, from starts that learned potentials proposed, and r²SCAN+rVV10, optB88-vdW and RPBE are single points on those structures. optB88-vdW is close kin to rev-vdW-DF2, so their agreement shows little, and RPBE has no dispersion, so it binds large fragments too weakly. A star marks what is adsorbed. Each fragment is alone in its cell on a clean face, where a film that grows is crowded and rough. Energies are electronic, with no zero-point energy unless they say so. The slab is Pt48Si48, with its lowest 48 atoms held, in a cell of 1.58 nm² by 25 Å, with a dipole correction. Its k-mesh is 2×2 shifted for structures and 2×2 shifted for energies, which are extrapolated from a Gaussian smearing of 0.2 eV. Each energy had a search for lower electronic states. rev-vdW-DF2's also tested for a magnet, and the other methods have spin only where it found one. Free molecules and solids were relaxed in rev-vdW-DF2 too, in cells and meshes of their own, and each method has one cutoff for them and the slab. Atoms count as bonded within 1.22 times the sum of their covalent radii plus 0.1 Å, and hollows of different stacking aren't told apart. Wavenumbers are with the slab held still, so by the reduced mass the stretch of a bond to one of its atoms is too low, by up to about half where that atom is much the lighter.", "search": "The learned potential PET-MAD relaxed 112 starts, which were made by docking it at random sites. It then tried 96 changes to the lowest. Another learned potential relaxed 144 more starts. DFT relaxed 5 of the proposed structures.", "known_errors": ["Against 9 binding energies of H, O and small molecules on Ru, Rh and Ir, derived from measurements, the mean absolute error was 0.33 eV (29% of the mean size) in rev-vdW-DF2, 0.49 (43%) in r²SCAN+rVV10, 0.33 (29%) in optB88-vdW and 0.29 (25%) in RPBE. In rev-vdW-DF2, all of them were too strong. RPBE's error is mostly that of NH₃ and two alkanes, which it binds too weakly or not at all. In rev-vdW-DF2, 7 differences between them of over 0.2 eV (0.61 on average) were 25% off, and 100% had the right sign. So rev-vdW-DF2 missed our pass mark (0.2 eV and 25%, with differences under 50% off and 85% right in sign). Trends between faces are barely tested. No measured case had a halogen, a precursor or a large ligand, or was on Mo or a compound.", "In all 26 whole reactions that were checked against tabulated enthalpies (of metal halides, carbonyls and RuO₄), all four methods put the way from the gaseous precursor to the film too far uphill, by a mean 1.6 to 1.9 eV a molecule (47% to 57% of the mean size). Their spread doesn't show this error, and how it's shared among the steps is unknown.", "A random 75 early fragments were searched again, about three times as hard and from another seed. In rev-vdW-DF2 that found a state over 0.1 eV lower (3% of a mean formation energy) in 6 of them, by at most 0.8 eV. The larger ones among them had had about 50 to 65 starts on PET-MAD, where later ones have 112."], "first_starts_that_became_something_else_on_PET-MAD": {"Pt(PF2)(PF3)* + F*": 37, "Pt(PF2)2* + 2 F*": 7, "Pt(PF)(PF3)* + 2 F*": 2, "Pt(PF2)(PF)* + 3 F*": 1, "others": 1}, "formation_energy_eV": {"reaction": "Pt(solid) + 6 HF(g) + 2 PH3(g) → Pt(PF3)2* + 6 H2(g)", "rev-vdW-DF2": -5.26, "r²SCAN+rVV10": -6.05, "optB88-vdW": -5.54, "RPBE": -3.8, "range": "2.25 eV, 44% of their mean size (0.79 eV without RPBE)", "signs": "agree"}, "in_rev-vdW-DF2": {"bonded": "Pt to 2 Pt and 2 Si", "bonds_to_the_slab_Å": {"Pt1–Si(s)": [2.38, 2.39], "Pt1–Pt(s)": [2.88, 2.91]}, "own_bonds_Å": {"Pt1–P3": 2.23, "F2–P3": 1.57, "P3–F4": 1.57, "P3–F5": 1.57, "Pt1–P7": 2.22, "F6–P7": 1.57, "P7–F8": 1.57, "P7–F9": 1.57}, "bader_charge_e": -0.45, "bader_charges_e": {"Pt1": -0.69, "F2": -0.8, "P3": 2.5, "F4": -0.79, "F5": -0.8, "F6": -0.8, "P7": 2.51, "F8": -0.8, "F9": -0.79}, "work_function_eV": {"clean": 5.07, "with_it": 5.0}, "d_band_centre_of_the_bonded_atoms_when_clean_eV": -3.4, "largest_move_of_a_slab_atom_Å": 0.11, "wavenumbers_cm-1": "23 30 32 34 36 50 57 104 107 167 173 190 199 220 224 339 341 346 348 478 492 802 825 834 836 841 859", "structure_Å": "Pt1 0.00 0.00 1.44; F2 -2.87 1.18 2.60; P3 -1.30 1.33 2.67; F4 -1.13 1.25 4.23; F5 -1.22 2.90 2.50; F6 2.86 -1.17 2.60; P7 1.30 -1.31 2.68; F8 1.20 -2.87 2.54; F9 1.14 -1.20 4.24; Pt(s) -0.97 0.98 -1.12; Pt(s) 1.07 -1.08 -1.01; Si(s) -1.24 -1.38 -0.05; Si(s) 1.33 1.31 -0.05"}, "run_times": ["a search for a fragment's poses with the learned potential PET-MAD (105 atoms): 665 s on 16 vCPUs (Intel Xeon).", "relaxations with a learned potential, and not DFT (105 atoms): 32 s on one shared H100.", "rev-vdW-DF2 relaxation of a slab, 6 runs (96 to 105 atoms): 43 to 2,079 s each on 16 vCPUs (AMD EPYC, Intel Xeon).", "rev-vdW-DF2 single point on a slab, with a search for lower electronic states, 3 runs (96 to 105 atoms): 25 to 615 s each on 16 vCPUs (AMD EPYC, Intel Xeon).", "r²SCAN+rVV10 single point on a slab, with a search for lower electronic states, 2 runs (96 to 105 atoms): 137 to 155 s each on 16 vCPUs (AMD EPYC).", "optB88-vdW single point on a slab, with a search for lower electronic states, 2 runs (96 to 105 atoms): 42 to 57 s each on 16 vCPUs (AMD EPYC, Intel Xeon).", "RPBE single point on a slab, with a search for lower electronic states, 2 runs (96 to 105 atoms): 25 to 40 s each on 16 vCPUs (AMD EPYC).", "rev-vdW-DF2 force constants of an adsorbate by finite differences in the DFT code, 2 runs (105 atoms): 584 to 624 s each on 16 vCPUs (AMD EPYC)."]}